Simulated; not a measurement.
{"subject": "Segregation of F to the coincidence interface of Ir(111) with N-terminated TiN(111)", "series": ["Guests at the coincidence interface of Ir(111) with N-terminated TiN(111), in which the guest changes", "F at the interfaces of Ir (fcc), in which the other material or the faces that meet changes"], "method": "Plane-wave PAW r²SCAN, at a cutoff of 570 eV, with no spin–orbit coupling, zero-point energy or entropy. The periodic cell has 184 sites and one guest for every 1.02 nm² of the interface, 10.9 Å from its images. Its size is fixed, and its second interface, whose atoms are held, is 12.8 Å away across the Ir. The learned potential PET-MAD proposed forms at the interface from 106 starts. r²SCAN relaxed 10 of those forms, mostly the likeliest to be lowest. The perfect crystal, in a cell of 108 sites, was searched likewise. The starts had the guest both on sites and in holes, and an atom that it replaces goes to the perfect crystal. A guest beside a vacancy wasn't tried, and a large one may lie lower there. Nor was it tried on the sites of the TiN or inside that, where it may lie lower. Relaxations ran to 0.015 eV/Å, looser than the program's default, on 4 k-points with a Gaussian smearing of 0.25 eV. Each energy is a single point on 25 k-points, at a smearing of 0.15 eV, with a search for lower electronic states, extrapolated to no smearing. In those the program solves a few k-points and interpolates to the rest, which isn't its default, and the search's trials take a coarser mesh. The other cells' meshes are about as dense. The other methods are such single points on r²SCAN's lowest structures, scaled to their own volume of Ir: PBEsol (510 eV, lengths × 0.9959) and RPBE (510 eV, lengths × 1.011). Neighbours are an element's atoms up to 1.25 times as far as its nearest. A segregation energy is a form's energy less that of the guest's lowest form in the perfect crystal, so a negative one means that the interface binds it. Whether the guest would dissolve or precipitate isn't tested.", "known_errors": "In our tests on 6 cases at interfaces, twice the area moved the lowest segregation energy by 0.04 eV on average (8% of the mean size, and at most 0.11 eV), and the change in the work of separation by 0.07 eV on average (8% of the mean size, and at most 0.18 eV). Harder searches on other potentials found a form over 0.05 eV lower, in the bulk or at the interface, in none of 20 random cases, and on the faces in 4 of 20. None of those tests had a compound wire or SiO2. ", "lab_check": "Too few measurements could be compared to pass or fail our segregation energies at interfaces. Against the only one, a loosely measured enthalpy at Al's interface with Al₂O₃, r²SCAN bound the guest too weakly, by 57% of the measured size.", "clean_interface": {"method": "r²SCAN", "surface_cells_of_wire_and_partner": [16, 13], "angle_between_their_shortest_lattice_vectors_deg": 13.9, "wire_strain_percent": 0, "partner_principal_strains_percent": [0.8, 0.8], "wire_thickness_A": 12.8, "partner_thickness_A": 8.9, "wire_atoms_in_a_full_layer": 16, "wire_atoms_added_at_the_interface": -3, "wires_outer_layers": [{"atoms": 13, "spacing_from_the_partners_first_layer_A": 1.87}], "pairs_across_the_interface": {"Ir-N": {"shortest_A": 1.98, "within_2.54_A": {"pairs_per_nm2": 12.7, "mean_A": 2.0}}, "Ir-Ti": {"shortest_A": 2.95, "within_3.61_A": {"pairs_per_nm2": 29.3, "mean_A": 3.27}}}, "work_of_separation_J_m2": 2.52, "parted_face": "The faces keep the interface's own arrangement or number of atoms, so they aren't both perfect.", "work_of_adhesion_against_a_perfect_face_J_m2": 1.86, "work_of_parting_one_layer_within_the_wire_J_m2": 4.74, "found_by": "learned potentials' searches over translations and the number of the wire's atoms, with the lowest forms relaxed in r²SCAN. The orientation and termination were chosen, and the interface was kept sharp."}, "in_the_perfect_crystal": [{"form": "in place of Ir", "r²SCAN": {"site_without_the_guest": {"neighbours": "12 Ir at a mean 2.72 Å", "Voronoi_volume_A3": 14.2}, "guest_off_that_site_A": 0.55, "guest_to_neighbours_A": {"Ir": [2.35, 2.35, 2.35, 2.79, 2.79, 2.79, 2.79, 2.79, 2.79]}, "guest_Voronoi_volume_A3": 14.2, "largest_move_of_the_host_A": 0.06, "guest_Bader_charge_e": -0.66}}], "at_the_interface": [{"form": "in place of Ir, 1.2 Å from the plane", "such_places_per_nm2": 0.98, "r²SCAN": {"site_without_the_guest": {"neighbours": "1 N at a mean 2.04 Å and 6 Ir at a mean 2.70 Å", "Voronoi_volume_A3": 15.8}, "guest_off_that_site_A": 1.31, "guest_to_neighbours_A": {"Ir": [1.95], "N": [2.31]}, "guest_Voronoi_volume_A3": 19.9, "largest_move_of_the_host_A": 0.3, "guest_Bader_charge_e": -0.63, "segregation_energy_eV": -3.37}}, {"form": "interstitial, 0.6 Å from the plane", "such_places_per_nm2": 0.98, "r²SCAN": {"nearest_site_of_the_clean_cell_A": 1.96, "guest_to_neighbours_A": {"Ir": [2.05], "Ti": [2.09], "N": [2.22, 2.43, 2.57]}, "guest_Voronoi_volume_A3": 15.1, "largest_move_of_the_host_A": 0.28, "guest_Bader_charge_e": -0.67, "segregation_energy_eV": -3.36}}, {"form": "interstitial, 1.0 Å from the plane", "such_places_per_nm2": 0.98, "r²SCAN": {"nearest_site_of_the_clean_cell_A": 1.92, "guest_to_neighbours_A": {"Ir": [2.19, 2.26, 2.28], "N": [2.46, 2.59]}, "guest_Voronoi_volume_A3": 15.5, "largest_move_of_the_host_A": 1.8, "guest_Bader_charge_e": -0.67, "segregation_energy_eV": -3.08}}, {"form": "interstitial, 1.1 Å from the plane", "such_places_per_nm2": 0.98, "r²SCAN": {"nearest_site_of_the_clean_cell_A": 1.66, "guest_to_neighbours_A": {"Ir": [2.19, 2.21, 2.27], "N": [2.54, 2.56, 3.12], "Ti": [3.03, 3.68, 3.75]}, "guest_Voronoi_volume_A3": 15.3, "largest_move_of_the_host_A": 1.8, "guest_Bader_charge_e": -0.67, "segregation_energy_eV": -2.96}}, {"form": "near a site of Ir, whose atom it has pushed into a hole, 1.1 Å from the plane", "such_places_per_nm2": 0.98, "r²SCAN": {"site_without_the_guest": {"neighbours": "1 N at a mean 2.01 Å and 7 Ir at a mean 2.72 Å", "Voronoi_volume_A3": 15.1}, "guest_to_the_pushed_atom_A": 4.96, "guest_off_that_site_A": 1.07, "guest_to_neighbours_A": {"Ir": [2.11, 2.12, 2.35], "N": [2.41, 2.77]}, "guest_Voronoi_volume_A3": 15.4, "largest_move_of_the_host_but_for_the_pushed_atom_A": 0.86, "guest_Bader_charge_e": -0.65, "segregation_energy_eV": -2.86}}, {"form": "off its site, 1.5 Å from the plane, with one Ir site (the roomiest) left empty 1.8 Å away", "such_places_per_nm2": 0.98, "r²SCAN": {"site_without_the_guest": {"neighbours": "10 Ir at a mean 2.68 Å", "Voronoi_volume_A3": 15.8}, "guest_off_that_site_A": 1.82, "guest_to_neighbours_A": {"Ir": [2.05, 2.48, 2.51], "N": [2.58, 3.18]}, "guest_Voronoi_volume_A3": 18.0, "largest_move_of_the_host_A": 0.16, "guest_Bader_charge_e": -0.66, "segregation_energy_eV": -2.09}}, {"form": "in place of Ir, 1.0 Å from the plane (the tightest site)", "such_places_per_nm2": 0.98, "r²SCAN": {"site_without_the_guest": {"neighbours": "1 N at a mean 1.98 Å and 9 Ir at a mean 2.73 Å", "Voronoi_volume_A3": 13.6}, "guest_off_that_site_A": 0.68, "guest_to_neighbours_A": {"Ir": [2.24, 2.34, 2.35, 2.72], "N": [2.29]}, "guest_Voronoi_volume_A3": 13.9, "largest_move_of_the_host_A": 0.14, "guest_Bader_charge_e": -0.65, "segregation_energy_eV": -0.92}}], "lowest_form": {"segregation_energy_eV": {"r²SCAN": -3.37, "RPBE": -3.41}, "agreement": "The methods agree on the sign. In r²SCAN and RPBE the interface binds the guest. They span 0.04 eV, or 1% of the largest."}, "cohesion": {"method": "The cell is parted between its two materials by 13 Å of vacuum, with a dipole correction, and relaxed. The change in the work of separation is the guest's energy on the faces less that in its lowest form at the interface (Rice and Wang's measure), so a positive one strengthens it and a negative one embrittles it. This is ideal brittle parting, with no plasticity, and it matters only as far as the guest gathers there. r²SCAN relaxed 9 forms on the faces, all but one from the potential. Some places that would also draw an added Ir atom out of the perfect crystal aren't counted for an added guest. The two materials stay joined at the cell's second interface.", "lab_check": "This sort missed its lab check, of the sign of a guest's effect on adhesion. With the guest in the lowest form that counted on either face, r²SCAN (in some cases r²SCAN+rVV10) had the right sign in 12 of 13 cases where it lowers a measured adhesion, and in 6 of 11 where it raises one (3 of 11 before we found values on oxides' faces unsound, and stopped counting them). With the guest kept on the wire's face those were 9 of 13 and 9 of 11. Most of the measurements are loose, and a bare face can be far more reactive than a real one.", "with_the_guest_on_the_face_of_the_wire": {"form": "added, 1.6 Å beyond the outermost plane of the face of Ir", "r²SCAN": {"guest_to_neighbours_A": {"Ir": [2.11, 2.13]}, "largest_move_of_the_host_A": 0.05, "guest_Bader_charge_e": -0.62, "change_in_work_function_eV": 0.18, "segregation_energy_eV": -5.0}, "change_in_work_of_separation_eV_per_guest": {"r²SCAN": -1.63, "RPBE": -1.48}, "at_this_coverage": {"r²SCAN": {"J_m2": -0.25, "percent_of_the_clean_work": -10.1}}, "agreement": "The methods agree on the sign. In r²SCAN and RPBE it lowers the work of this parting, which isn't the easiest. They span 0.15 eV, or 9% of the largest."}, "with_the_guest_on_the_face_of_the_other_material": {"form": "added, on an atom of Ti that has come out through the N layer of the face of TiN", "r²SCAN": {"guest_to_neighbours_A": {"Ti": [1.76]}, "largest_move_of_the_host_A": 1.57, "guest_Bader_charge_e": -0.63, "change_in_work_function_eV": 0.09, "segregation_energy_eV": -5.76}, "change_in_work_of_separation_eV_per_guest": {"r²SCAN": -2.39, "RPBE": -2.42}, "at_this_coverage": {"r²SCAN": {"J_m2": -0.37, "percent_of_the_clean_work": -14.8}}, "agreement": "The methods agree on the sign. In r²SCAN and RPBE it lowers the work of separation of the interface. They span 0.03 eV, or 1% of the largest."}}, "structure": {"about": "The lowest form at the interface, relaxed in r²SCAN, in Å, from the guest outwards. The interface is normal to z.", "cell": [[10.875, 0.0, 0.0], [-5.437, 9.418, 0.0], [0.025, 1.084, 21.751]], "atoms": "F 0.00 0.00 0.00; Ir -0.05 -0.02 -1.95; N -0.10 -0.07 2.31; Ir 2.80 1.35 0.28; Ir -2.70 1.75 0.28; Ir 1.33 2.27 -1.88; Ir -0.31 -3.22 0.29; Ir 1.23 -2.37 -1.88; Ir 2.68 -0.07 -1.87; Ir -2.72 0.02 -1.87; Ir -1.39 2.36 -1.87; Ir -1.46 -2.37 -1.86; Ti 1.10 1.18 3.06; Ti 0.37 -1.73 3.05; Ti -1.77 0.35 3.06; N 2.79 0.72 2.17; N 0.75 2.87 2.11; N 2.02 -2.27 2.12; N -2.23 2.05 2.18; N -0.87 -2.97 2.17; Ir 1.19 3.62 0.29; N -3.08 -0.79 2.13; Ir 2.47 -2.96 0.28; Ir -3.87 -0.78 0.28; Ir 1.31 0.75 -4.09; Ir 4.26 -1.01 0.28; Ir -0.07 -1.59 -4.09; Ir -1.40 0.77 -4.09; Ir -1.40 4.19 0.28; Ir -3.08 -3.31 0.29; Ti 3.23 -1.00 3.06; Ti -0.95 3.30 3.07; Ti -2.59 -2.49 3.06; N 1.59 -0.57 4.45; N -0.52 1.64 4.44; N -1.38 -1.29 4.44; Ir 4.04 2.29 -1.89; Ir 4.01 -2.40 -1.88; Ir -0.10 -4.74 -1.89; Ir -4.12 2.36 -1.89; Ir 2.65 -1.60 -4.09; Ir -0.04 3.11 -4.08; Ir -2.77 -1.58 -4.08; Ti 4.04 1.89 3.16; Ti 1.98 4.09 3.10; N 4.88 -1.53 2.11; Ti 2.45 -3.94 3.09; N 2.40 2.35 4.47; Ti -3.86 2.54 3.16; Ir -5.39 1.50 0.28; Ti -0.09 -0.07 5.61; Ti -4.74 -0.34 3.10; N 0.74 -3.46 4.46; Ir 2.65 -4.69 -1.89; N -3.47 0.89 4.47; Ir -5.45 -0.05 -1.88; Ir -4.18 4.00 0.27; Ir 2.67 3.11 -4.10; Ir 4.04 0.75 -4.09; N -5.17 1.40 2.25; Ir 1.29 -3.94 -4.10; Ir -2.76 3.13 -4.10; Ir -4.11 0.77 -4.10; Ir -1.43 -3.95 -4.10; N 4.48 0.17 4.46; N 0.32 4.52 4.42; Ti 2.81 0.63 5.66; N 3.66 -2.74 4.42; Ti 0.74 2.86 5.64; Ti 1.99 -2.30 5.62; Ti -2.16 2.11 5.64; N -2.61 3.79 4.45; N 4.12 -4.44 2.11; N -4.27 4.24 2.25; Ti -0.95 -2.97 5.62; Ti -3.08 -0.79 5.61; N -2.21 -4.16 4.45; Ir 1.31 -0.81 -6.31; Ir -0.04 1.56 -6.32; Ir -1.42 -0.80 -6.31; Ir 5.39 -1.60 -4.09; Ti 5.33 -3.20 3.13; Ir 4.03 -3.94 -4.09; N 1.14 1.12 6.82; N 0.30 -1.78 6.79; Ir 2.68 1.54 -6.31; N -1.77 0.41 6.79; Ir -0.06 -3.15 -6.32; Ir -2.76 1.56 -6.33; Ir 6.73 -2.36 -1.88; Ir 5.40 -4.73 -1.88; Ir -5.48 3.12 -4.12; Ir 4.02 -0.81 -6.32; Ir 1.32 3.91 -6.34; Ir 2.67 -3.16 -6.33; Ir -1.40 3.91 -6.33; Ir -2.77 -3.15 -6.33; Ir -4.14 -0.81 -6.32; Ti 4.87 -1.53 5.65; N 3.24 -1.06 6.84; Ti -1.35 4.99 5.64; N -0.95 3.31 6.85; N -2.64 -2.48 6.80; N -5.55 3.07 4.50; Ti -5.15 1.38 5.68; Ir -6.95 3.81 0.28; N 6.57 -1.99 4.42; N 7.01 -3.64 2.10; N 1.95 4.04 6.84; N 4.06 1.86 6.88; Ti -5.91 4.77 3.15; N 2.40 -3.95 6.85; Ti -4.27 4.25 5.67; N -3.86 2.59 6.85; N -4.72 -0.31 6.83; Ti 1.58 -0.66 8.13; Ti -0.50 1.57 8.15; Ti -1.38 -1.28 8.11; N -7.18 3.59 2.25; Ir -5.48 1.54 -6.29; Ir -4.11 3.91 -6.31; Ir -0.07 0.00 -8.54; Ir 6.74 -3.95 -4.10; Ti 2.38 2.25 8.22; Ir 5.39 -3.16 -6.33; Ti -3.41 0.97 8.16; Ir 2.63 0.02 -8.50; Ti 0.65 -3.47 8.17; Ir -1.41 2.32 -8.51; Ir 1.29 -2.33 -8.54; Ir 1.33 2.37 -8.54; Ir -1.40 -2.36 -8.55; Ir -2.78 -0.04 -8.54; N -0.09 -0.15 9.03; N 5.31 -3.21 6.85; Ti 0.27 4.48 8.15; Ti 3.66 -2.76 8.14; Ti -2.63 3.81 8.15; Ti 4.54 0.18 8.22; Ti -2.31 -4.16 8.16; Ir 8.06 -4.75 -1.89; N -3.00 -0.75 9.04; N 2.81 0.52 9.12; N -1.03 -2.96 9.04; N -2.12 2.11 9.10; N 1.94 -2.33 9.10; N 0.73 2.77 9.15; Ti 6.97 -3.66 5.63; Ir 4.00 -2.38 -8.55; Ir -0.01 -4.71 -8.54; Ir -4.09 2.32 -8.55; Ir -4.12 -2.39 -8.54; Ti -7.24 3.56 5.68; Ir -6.85 3.91 -6.30; Ir 2.67 -4.72 -8.52; Ir -5.49 -0.06 -8.50; Ir -2.71 -4.72 -8.54; N -5.98 4.76 6.84; N 3.52 3.59 9.13; Ti -5.63 3.11 8.24; N 4.92 -1.50 9.16; N -5.04 1.44 9.12; N -1.38 4.99 9.32; Ti 6.58 -1.96 8.18; Ir -0.07 -1.51 -10.73; Ir 1.26 0.90 -10.76; Ir -1.52 0.78 -10.74; N -4.35 4.27 9.15; Ir -6.79 2.36 -8.50; Ir -0.05 3.15 -10.69; Ir 2.62 -1.42 -10.74; Ir 5.41 -4.73 -8.52; Ir -2.80 -1.64 -10.73; Ir 4.04 0.78 -10.58; Ir -2.73 3.14 -10.69; Ir 1.39 -3.83 -10.74; Ir -1.32 -3.94 -10.73; Ir 2.85 3.10 -10.73; Ir -4.23 0.65 -10.74; N 6.93 -3.63 9.10; Ir 4.04 -3.95 -10.70; Ir 5.32 -1.69 -10.76; Ir -5.32 3.13 -10.76; Ir 6.81 -4.04 -10.74"}, "notes_on_the_results": {"doubts": ["In PBEsol, at the interface, there's no value. Another form or spin state lies over 0.05 eV below r²SCAN's lowest there, in that method."]}, "run_times": ["relaxations with the learned potential PET-MAD, which propose the guest's sites, 4 runs (108 to 184 atoms): 100 to 966 s each on 16 vCPUs (AMD EPYC, Intel Xeon).", "r²SCAN relaxation, 5 runs (108 to 109 atoms): 135 to 604 s each on 8 vCPUs (AMD EPYC).", "r²SCAN single point, with a search for lower electronic states, in the DFT code, 9 runs (108 to 185 atoms): 302 to 2,405 s each on 16 vCPUs (AMD EPYC, Intel Xeon).", "r²SCAN single point, with a search for lower electronic states, in the DFT code, 3 runs (108 to 185 atoms): 50 to 108 s each on one H100.", "PBEsol stresses of the perfect crystal, for its lattice, in the DFT code (1 atoms): 5 s on 16 vCPUs (AMD EPYC).", "PBEsol single point, with a search for lower electronic states, in the DFT code, 6 runs (108 to 184 atoms): 22 to 45 s each on one H200.", "RPBE stresses of the perfect crystal, for its lattice, in the DFT code (1 atoms): 5 s on 16 vCPUs (AMD EPYC).", "RPBE single point, with a search for lower electronic states, in the DFT code, 5 runs (108 to 184 atoms): 25 to 51 s each on one H200.", "RPBE single point, with a search for lower electronic states, in the DFT code, 2 runs (108 to 185 atoms): 30 to 45 s each on one H100.", "r²SCAN relaxation, 3 runs (184 to 185 atoms): 456 to 2,309 s each on 16 vCPUs (AMD EPYC, Intel Xeon).", "r²SCAN relaxation, 22 runs (184 to 185 atoms): 15 to 28 s each on one H200.", "r²SCAN relaxation, 4 runs (184 to 185 atoms): 29 to 32 s each on one H100.", "r²SCAN single point, with a search for lower electronic states, in the DFT code, 2 runs (184 atoms): 90 to 96 s each on one H200.", "PBEsol single point, with a search for lower electronic states, in the DFT code (185 atoms): 1,581 s on 32 vCPUs (Intel Xeon).", "RPBE single point, with a search for lower electronic states, in the DFT code (185 atoms): 1,174 s on 32 vCPUs (Intel Xeon).", "PBEsol single point, with a search for lower electronic states, in the DFT code (185 atoms): 46 s on one H100."]}